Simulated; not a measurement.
{"material": "amorphous Ge₂₆Se₆₁S₁₃", "family": "infrared chalcogenide glasses", "design": {"base": "Se", "second": "Ge", "second_percent": 26, "third": "S", "third_percent": 13, "fourth": null, "fourth_percent": 0}, "nominal_atomic_percent": {"Ge": 26.0, "S": 13.0, "Se": 61.0}, "method": "One cell of this glass, which learned potentials quenched from the melt and DFT then relaxed. One cell's values scatter about the glass's. The melts were cooled under a load, which was chosen to bring six trial glasses near their measured densities. So fast a quench leaves more disorder than a real glass has, and the composition may really crystallise or unmix. VASP then calculated the cells in r²SCAN+rVV10 at one k-point, without spin. A cell counts as relaxed if no force is over 0.15 eV/Å. A learned potential proposes how the ions follow a strain or a field, and directions in which it slides are pinned. That can leave one cell's modulus a fifth too high. The moduli are Voigt's averages, an upper bound. Neighbours are counted within 0.4 Å of the sum of their covalent radii but not across four-membered rings, and their means are over the atoms. The mean bond length averages each kind of bond's median. The formation energy is from the elements' crystals and molecules, whose runs had their own cutoff and k-meshes, with no correction. The electrons' responses are plain r²SCAN's. The spectrum is of independent electrons on a finer mesh, with the empty bands raised by HSE06's shift. Tauc's line is fitted where α is 100,000 to 400,000 per cm. The index is at 1550 nm, from that spectrum alone. The index leaves out the defects' absorption, below the Tauc gap or under 0.25 eV in r²SCAN. A nearly gapless cell's index can be a fifth from the others'.", "check_against_measurements": {"summary": "Against measurements on chalcogenide films and glasses, this method's mean error, and its root-mean-square error in a change, were: density 3% low and 4% (32 cases, and 1 with no value); Young's modulus 14% low and 20% (32 cases); index 7% high and 11% (18 cases); dielectric constant κ 4% high and 24% (8 cases, and 2 with no value); Tauc gap 22% low and 29% (27 cases). Over amorphous materials of all sorts, they were 1% high and 2% for 50 bond lengths, and 1% high and 13% for 53 coordination numbers. Between like materials the Tauc gap did no better than predicting no change. There were too few cases to judge dielectric constant κ. No formation energy or thermal conductivity was compared.", "properties": {"density": {"bar": "met", "least_change_taken_as_resolved": "10%"}, "Young's modulus": {"bar": "missed, with an error in a change of 20%, against a bar of 13% and 44% for predicting no change", "least_change_taken_as_resolved": "22%"}, "refractive index": {"bar": "missed, with an error in a change of 11%, against a bar of 3.5% and 22% for predicting no change", "least_change_taken_as_resolved": "13%"}, "mean bond length": {"bar": "missed, with an error in a change of 2.7% among films, against a bar of 2% and 22% for predicting no change", "least_change_taken_as_resolved": "4%"}, "mean coordination number": {"bar": "missed, with an error in a change of 13% (15% among films), against a bar of 10% and 69% for predicting no change", "least_change_taken_as_resolved": "17%"}}, "failed": {"Tauc gap, between like materials": "an error in a change of 29%, against a bar of 9% and 24% for predicting no change"}}, "atoms_in_the_cell": {"Ge": 26, "S": 13, "Se": 61}, "density_g_per_cm3": 3.855, "youngs_modulus_gpa": 13.168, "mean_coordination": 2.52, "mean_bond_length_angstrom": 2.345, "formation_energy_ev_per_atom": -0.17, "static_dielectric_constant": 6.999, "refractive_index": 2.325, "tauc_gap_ev": 2.118, "bulk_modulus_gpa": 9.376, "shear_modulus_gpa": 5.201, "electronic_dielectric_constant": 5.382, "hse06_gap_between_levels_at_gamma_ev": 2.207, "failures": [], "structure_from_the_learned_potential": {"cubic_cell_side_angstrom": 14.534, "positions_angstrom": {"Ge": [[0.361, 2.088, 13.688], [10.683, 5.096, 7.886], [3.676, 3.73, 12.365], [4.19, 5.452, 10.099], [7.809, 13.488, 10.829], [10.901, 8.025, 8.679], [9.25, 7.272, 13.273], [5.726, 11.175, 9.073], [13.261, 11.683, 5.015], [8.32, 13.504, 14.277], [6.129, 14.372, 2.205], [4.604, 13.675, 5.405], [9.184, 11.437, 8.134], [10.67, 13.24, 5.332], [13.641, 4.371, 1.328], [6.535, 5.979, 12.7], [8.167, 7.576, 2.889], [5.592, 2.336, 4.536], [2.191, 1.597, 5.513], [4.281, 8.543, 2.603], [0.988, 10.129, 3.69], [1.25, 6.674, 2.529], [1.528, 10.647, 10.821], [0.237, 13.823, 11.233], [1.035, 3.732, 7.995], [8.539, 4.828, 4.868]], "S": [[4.815, 3.338, 10.472], [10.493, 13.713, 13.798], [7.483, 1.048, 14.157], [4.37, 13.512, 3.18], [5.58, 11.753, 5.98], [8.81, 7.027, 4.987], [2.886, 2.791, 7.245], [7.541, 9.999, 8.529], [5.768, 6.834, 10.782], [4.904, 10.229, 10.929], [5.778, 0.866, 6.206], [0.721, 5.722, 0.57], [7.034, 1.723, 2.977]], "Se": [[11.126, 11.296, 4.053], [9.863, 8.864, 1.755], [6.213, 4.496, 5.311], [13.597, 3.011, 6.881], [14.017, 14.461, 13.401], [8.998, 6.598, 8.614], [6.462, 9.195, 3.284], [7.062, 7.938, 13.968], [9.896, 12.638, 10.05], [9.281, 4.22, 2.709], [0.26, 5.541, 4.344], [10.907, 1.579, 9.008], [11.989, 0.169, 2.395], [11.662, 3.733, 9.591], [3.386, 2.474, 3.651], [12.695, 5.188, 3.327], [2.271, 5.466, 11.529], [3.207, 9.195, 9.953], [13.139, 12.148, 10.724], [0.241, 8.73, 1.977], [3.539, 6.356, 3.126], [0.765, 9.463, 12.776], [7.19, 12.162, 12.694], [3.848, 10.847, 14.205], [10.017, 3.564, 6.209], [6.043, 13.49, 9.259], [5.148, 4.56, 14.024], [3.729, 8.573, 0.299], [3.705, 6.152, 7.878], [14.38, 0.849, 9.478], [2.113, 11.886, 0.724], [7.79, 12.696, 1.889], [4.131, 10.778, 7.377], [3.306, 10.166, 4.036], [0.21, 2.278, 1.513], [11.744, 8.319, 10.882], [8.628, 13.058, 6.475], [7.695, 5.591, 1.653], [11.365, 12.848, 1.11], [14.391, 9.757, 5.776], [12.679, 13.324, 6.615], [14.386, 10.914, 9.171], [0.928, 2.85, 10.228], [14.456, 1.937, 4.935], [13.647, 3.761, 12.499], [10.873, 7.168, 0.505], [2.391, 13.838, 6.144], [0.201, 12.324, 3.284], [12.405, 6.679, 7.406], [11.992, 4.078, 14.204], [1.374, 6.122, 7.967], [8.049, 1.295, 11.242], [8.591, 1.803, 9.007], [0.116, 11.294, 13.968], [2.647, 1.732, 13.106], [10.27, 0.573, 3.922], [8.733, 5.135, 12.363], [5.397, 0.473, 0.039], [2.4, 12.806, 11.273], [9.732, 9.084, 11.813], [10.883, 9.992, 7.342]]}}, "structure_relaxed_by_dft": {"cubic_cell_side_angstrom": 14.531, "positions_angstrom": {"Ge": [[0.304, 2.116, 13.661], [10.718, 5.063, 7.845], [3.629, 3.79, 12.357], [4.164, 5.51, 10.077], [7.818, 13.512, 10.83], [10.919, 8.015, 8.666], [9.282, 7.243, 13.255], [5.697, 11.204, 9.13], [13.283, 11.692, 5.036], [8.316, 13.531, 14.277], [6.096, 14.342, 2.207], [4.619, 13.639, 5.449], [9.173, 11.44, 8.155], [10.66, 13.243, 5.361], [13.59, 4.399, 1.324], [6.523, 6.023, 12.677], [8.188, 7.508, 2.863], [5.594, 2.307, 4.535], [2.191, 1.549, 5.509], [4.287, 8.48, 2.593], [1.022, 10.121, 3.701], [1.225, 6.68, 2.515], [1.528, 10.668, 10.787], [0.253, 13.828, 11.222], [0.991, 3.721, 7.944], [8.563, 4.753, 4.834]], "S": [[4.814, 3.395, 10.484], [10.498, 13.767, 13.808], [7.437, 1.08, 14.172], [4.357, 13.459, 3.221], [5.575, 11.7, 6.015], [8.922, 6.95, 4.929], [2.865, 2.782, 7.229], [7.53, 10.021, 8.637], [5.767, 6.891, 10.751], [4.88, 10.273, 11.007], [5.791, 0.859, 6.227], [0.668, 5.752, 0.547], [7.051, 1.675, 2.994]], "Se": [[11.139, 11.298, 4.086], [9.828, 8.866, 1.727], [6.232, 4.469, 5.311], [13.571, 2.885, 6.853], [14.017, 14.453, 13.393], [9.049, 6.538, 8.669], [6.451, 9.066, 3.366], [7.108, 7.97, 13.959], [9.915, 12.702, 10.028], [9.298, 4.13, 2.673], [0.246, 5.558, 4.346], [10.936, 1.523, 9.055], [12.009, 0.184, 2.432], [11.798, 3.7, 9.484], [3.392, 2.433, 3.645], [12.666, 5.202, 3.35], [2.244, 5.54, 11.5], [3.235, 9.187, 10.006], [13.147, 12.165, 10.663], [0.248, 8.752, 1.968], [3.503, 6.302, 3.111], [0.762, 9.503, 12.741], [7.172, 12.182, 12.695], [3.878, 10.895, 14.279], [10.036, 3.504, 6.196], [6.04, 13.522, 9.268], [5.107, 4.633, 14.014], [3.745, 8.592, 0.29], [3.648, 6.144, 7.843], [14.379, 0.841, 9.461], [2.113, 11.925, 0.754], [7.764, 12.663, 1.873], [4.123, 10.747, 7.417], [3.337, 10.092, 4.057], [0.172, 2.297, 1.493], [11.804, 8.391, 10.848], [8.606, 13.05, 6.484], [7.708, 5.519, 1.642], [11.4, 12.886, 1.101], [14.407, 9.74, 5.779], [12.687, 13.352, 6.627], [14.414, 10.958, 9.095], [0.915, 2.865, 10.19], [14.484, 1.944, 4.863], [13.581, 3.776, 12.478], [10.875, 7.15, 0.523], [2.414, 13.804, 6.229], [0.242, 12.327, 3.297], [12.411, 6.674, 7.34], [11.927, 4.125, 14.196], [1.314, 6.121, 7.98], [8.042, 1.328, 11.256], [8.628, 1.818, 9.019], [0.1, 11.3, 13.985], [2.594, 1.781, 13.065], [10.243, 0.564, 3.92], [8.697, 5.104, 12.351], [5.348, 0.512, 0.063], [2.408, 12.815, 11.282], [9.765, 9.062, 11.789], [10.816, 9.952, 7.298]]}}, "run_times": ["melt and quench on a learned NEP in LAMMPS, and an anneal on PET-MAD-S 1.6, 6 runs (100 atoms): 1,154 to 1,224 s each on 4 vCPUs (AMD EPYC).", "r²SCAN+rVV10 relaxation in VASP, 6 runs (100 atoms): 431 to 2,283 s each on 16 vCPUs (AMD EPYC, Intel Xeon).", "r²SCAN response to a field in VASP, 4 runs (100 atoms): 1,379 to 2,223 s each on 16 vCPUs (AMD EPYC, Intel Xeon).", "r²SCAN+rVV10 force constants in VASP, 4 runs (100 atoms): 572 to 1,560 s each on 16 vCPUs (AMD EPYC, Intel Xeon).", "r²SCAN+rVV10 elastic constants in VASP, 6 runs (100 atoms): 1,195 to 1,951 s each on 16 vCPUs (AMD EPYC, Intel Xeon).", "HSE06 levels in VASP, 4 runs (100 atoms): 165 to 225 s each on 16 vCPUs (AMD EPYC, Intel Xeon).", "r²SCAN optical spectrum in VASP, 4 runs (100 atoms): 476 to 924 s each on 16 vCPUs (AMD EPYC, Intel Xeon)."]}